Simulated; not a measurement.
{"formula": "Ca2PtCu3Al4", "space_group": "P-4m2", "property": "Bader charges", "method": {"name": "r²SCAN, with Bader's analysis of the density", "program": "our DFT code", "known_error": "In our tests on over 100 crystals, our DFT code's and VASP's mean charges of an element differed by 0.01 e in the median, and by about 0.3 e at most, in perchlorates, where our DFT code's match a calculation with all the electrons."}, "notes": ["Sites are numbered by element in the order of the structure's list, and are given only where an element's atoms differ by 0.05 e or more.", "A Bader charge is not an oxidation state: in a salt it's usually smaller, and in an alloy it also counts how the atoms share the space.", "Our own script averages the atoms' charges, and gives any maximum of the density on a bond between two like atoms of a non-metal or metalloid to those atoms.", "Electrons between the atoms, as in an electride, count as an atom's unless the density has a maximum there.", "The values leave out spin–orbit coupling."], "values": {"mean_charges_e": {"Ca": 1.4, "Pt": -2.52, "Cu": -1.7, "Al": 1.21}, "charges_of_unlike_sites_e": {"Cu1": -0.85, "Cu2": -2.13, "Al1": 1.05, "Al2": 1.02, "Al3": 1.38}, "mean_basin_volumes_Å3": {"Ca": 13.8, "Pt": 31.3, "Cu": 24.6, "Al": 11.8}}, "structure": {"cell": {"a": 4.156, "c": 10.404}, "sites": [["Ca", "2g", 0, 0.5, 0.251], ["Pt", "1a", 0, 0, 0], ["Cu", "1b", 0.5, 0.5, 0], ["Cu", "2g", 0, 0.5, 0.6343], ["Al", "1c", 0.5, 0.5, 0.5], ["Al", "1d", 0, 0, 0.5], ["Al", "2g", 0, 0.5, 0.872]], "relaxed_in": "r²SCAN", "starting_structure": "a calculated one from the Alexandria database"}, "ground_state": {"method": "r²SCAN", "program": "our DFT code", "energy_above_hull_meV_per_atom": 87, "magnetic_order": "none"}, "run_times": {"this_property": ["Our DFT code, r²SCAN single point with Bader charges (10 atoms, 486 k-points): 55 s on 4 vCPUs (AMD EPYC)."]}}